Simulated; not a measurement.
{"formula": "YNiGe3", "space_group": "Cmmm", "property": "relaxed structure and ground state", "method": {"name": "PBE0", "program": "dft", "in_general": "The crystal is relaxed with density functional theory in a plane-wave PAW code, using PBE0, a hybrid functional with a quarter of exact exchange, with spin. DFT starts from a learned potential's guess (PET-MAD or PET-OMat) where that lies near the starting structure, and from the starting structure too where the guess goes far. A few collinear magnetic orders are tried wherever a moment survives, and the relaxation keeps the starting symmetry unless such an order lowers it. All this is at 0 K, for perfectly ordered crystals, without zero-point energy, spin–orbit coupling, a Hubbard U or long-range dispersion forces. Here r²SCAN relaxes each crystal first and searches its magnetic orders. PBE0 then relaxes it again on a coarser k-mesh, and its energy is corrected to the usual mesh by the change that r²SCAN shows between the two. In HSE06, where we tested it, that leaves an error of about 2 meV per atom in an insulator, and up to 20 in a metal. Where both functionals give a crystal no moments and a gap of over 0.15 eV, and r²SCAN shows that the coarser mesh displaces its structure, that is corrected in the same way.", "caveats": ["Elemental Ni's magnetic order and energy are in doubt, since its d orbitals have several states. In our tests in HSE06, a ferromagnet of lower symmetry lay 0.05 eV per atom below the cubic one that was compared."]}, "notes": ["PBE0 began from r²SCAN's result, and ran on a coarser k-mesh. Its energy is corrected to the usual mesh by the change that r²SCAN shows between the two, which in a metal leaves it uncertain by 5 to 20 meV per atom.", "Elemental Ni's magnetic order and energy are in doubt, since its d orbitals have several states. In our tests in HSE06, a ferromagnet of lower symmetry lay 0.05 eV per atom below the cubic one that was compared."], "values": {"volume_Å3_per_atom": 17.72, "density_g_per_cm3": 6.85, "formation_energy_eV_per_atom": -0.635, "band_gap_eV": 0.0, "magnetic_order": "none"}, "structure": {"cell": {"a": 4.047, "b": 21.514, "c": 4.07}, "sites": [["Y", "4i", 0, 0.1683, 0], ["Ni", "4j", 0, 0.3899, 0.5], ["Ge", "4i", 0, 0.4428, 0], ["Ge", "4j", 0, 0.0571, 0.5], ["Ge", "4j", 0, 0.2838, 0.5]], "relaxed_in": "PBE0", "starting_structure": "a calculated one from the Materials Project", "before_relaxation": {"space_group": "Cmmm", "cell": {"a": 4.066, "b": 21.508, "c": 4.088}, "sites": [["Y", "4i", 0, 0.1687, 0], ["Ni", "4j", 0, 0.39, 0.5], ["Ge", "4i", 0, 0.4427, 0], ["Ge", "4j", 0, 0.0573, 0.5], ["Ge", "4j", 0, 0.2839, 0.5]]}}, "notes_on_the_results": {"notes": ["Relaxed YNiGe₃: space group Cmmm, 10 atoms in the primitive cell, 17.72 Å³ per atom, 6.85 g/cm³", "Neighbours: Y has 10 Ge at 3.05 to 3.21 Å and 4 Ni at 3.13 Å. Ni has 5 Ge (1 at 2.28, 2 at 2.32 and 2 at 2.33 Å) and 4 Y at 3.13 Å. Ge1 has 2 Ni at 2.33 Å, 1 Ge at 2.46 Å and 2 Y at 3.13 Å [4 more Ge at 2.87 Å]. Ge2 has 2 Ni at 2.32 Å, 1 Ge at 2.46 Å and 2 Y at 3.14 Å [4 more Ge at 2.87 Å]. Ge3 has 1 Ni at 2.28 Å, 2 Ge at 2.49 Å and 6 Y (4 at 3.05 and 2 at 3.21 Å).", "Formation energy: −0.635 eV per atom, from hcp Y (space group P6_3/mmc, ferromagnetic in the lowest state that our search found in PBE0, unlike the real metal), fcc Ni (space group Fm-3m, antiferromagnetic in the lowest state that our search found in PBE0, unlike the real metal) and Ge (space group Fd-3m).", "Magnetism: no moments. No lower state with moments came from a search in r²SCAN, or from a start with high spins in PBE0.", "r²SCAN had relaxed the crystal to 17.86 Å³ per atom.", "Band gap (PBE0): none, so it is a metal."]}, "run_times": {"this_calculation": ["r²SCAN single point, 12 runs (10 atoms): from 8 s (243 k-points, light settings) to 27 s (243 k-points, spin-polarised, light settings) on 4 vCPUs (AMD EPYC), summing to 3.1 min.", "r²SCAN single point, 4 runs (20 atoms, spin-polarised, light settings): from 14 s (135 k-points) to 20 s (144 k-points) on 16 vCPUs (AMD EPYC), summing to 66 s.", "r²SCAN relaxation (10 atoms, 243 k-points, 5 steps): 10 s on 16 vCPUs (AMD EPYC).", "PBE0 single point, 3 runs (10 atoms, 72 k-points): from 74 s to 8.2 min (spin-polarised) on 16 vCPUs, summing to 13 min.", "PBE0 relaxation (10 atoms, 72 k-points, 5 steps): 4.2 min on 16 vCPUs (AMD EPYC).", "Together these used 5.0 vCPU-hours."]}}